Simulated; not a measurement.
{"formula": "Y2CoRhAl4", "space_group": "Amm2", "property": "electric field gradients and quadrupole couplings", "method": {"name": "r²SCAN", "program": "dft", "known_error": "In our tests on 74 crystals, 83 quadrupole couplings of various elements lay typically 10% from the measured ones, and within 25% four times in five, though small ones can be far off."}, "notes": ["The gradients are for atoms at rest. Vzz is the tensor's principal value of largest size. A coupling is the size of eQVzz/h, for the isotope's tabulated quadrupole moment Q (Stone, IAEA, INDC(NDS)-0833, 2021). A site's number counts its element's sites in the structure's order.", "The remaining notes are on the crystal's structure and ground state.", "r²SCAN puts the magnetic metals Cr, Fe and Co too low in energy beside many of their compounds, so one that has been made can seem unstable, most of all where that element is among its competing phases."], "caution": "Some of these results are doubtful; see the notes after them.", "values": {"sites": {"Y1": {"Vzz_1e21_V_per_m2": -8.96, "asymmetry": 0.89}, "Y2": {"Vzz_1e21_V_per_m2": -7.64, "asymmetry": 0.6}, "Co": {"Vzz_1e21_V_per_m2": -2.39, "asymmetry": 0.51, "isotope": "59Co", "quadrupole_coupling_size_MHz": 24.3, "highest_NQR_line_MHz": 5.07}, "Rh": {"Vzz_1e21_V_per_m2": 5.14, "asymmetry": 0.05}, "Al1": {"Vzz_1e21_V_per_m2": 2.45, "asymmetry": 0.04, "Vzz_axis": "along c", "isotope": "27Al", "quadrupole_coupling_size_MHz": 8.69, "highest_NQR_line_MHz": 2.61}, "Al2": {"Vzz_1e21_V_per_m2": 2.33, "asymmetry": 0.41, "Vzz_axis": "at 66° to its shortest bond (to Co)", "isotope": "27Al", "quadrupole_coupling_size_MHz": 8.26, "highest_NQR_line_MHz": 2.4}}}, "structure": {"cell": {"a": 7.064, "b": 4.085, "c": 10.127}, "sites": [["Y", "2a", 0, 0, 0], ["Y", "2b", 0.5, 0, 0.1204], ["Co", "2a", 0, 0, 0.2739], ["Rh", "2b", 0.5, 0, 0.8442], ["Al", "4c", 0.186, 0, 0.7197], ["Al", "4c", 0.2966, 0, 0.3963]], "relaxed_in": "r²SCAN", "starting_structure": "a calculated one from the Open Quantum Materials Database"}, "ground_state": {"method": "r²SCAN", "program": "dft", "energy_above_hull_meV_per_atom": 33, "magnetic_order": "none"}, "notes_on_the_results": {"notes": ["By Löwdin's projections, Al1's p orbital along the axis of Vzz holds 0.75 electrons, and the two across it 0.82 each on average; Al2's p orbital along the axis of Vzz holds 0.74 electrons, and the two across it 0.78 each on average. These counts move charge from anions to cations, so they compare only between sites with like neighbours, and to about 0.03 electron. In our tests an imbalance of under 0.2 electron followed the gradient poorly.", "At Y1, Y2, Co and Rh, a coarser mesh of k-points may change the gradient by up to a quarter, or by 0.04 × 10²¹ V/m² where it is small.", "Where the asymmetry is near 1, Vzz's sign and axis say little."]}, "run_times": {"this_property": ["r²SCAN single point with electric field gradients, 2 runs (8 atoms): 16 s (1,344 k-points) and 31 s (2,560 k-points) on 16 vCPUs (AMD EPYC).", "r²SCAN single point (8 atoms, 600 k-points): 40 s on 4 vCPUs (AMD EPYC).", "Together these used 15 vCPU-minutes."]}}